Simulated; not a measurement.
{"series": "Ru(cod)(CO)3* → Ru(cod)(CO)2* + CO* (cod is 1,5-cyclooctadiene, C8H12) on Ru(0001)", "what_changes": "the layer that covers the face", "about": "These values are gathered from the members' own records, and the series may have further members that aren't given here. A pair of members is compared in the methods that have both. The methods disagree on it if two put it in opposite orders, each by more than any stated margin, and it's otherwise too close to tell if one is within that margin. Signs are counted likewise. A percentage is null where the mean size is within the margin. Agreement between methods doesn't show that they're right.", "quantities": [{"quantity": "the top above the free molecule, in eV", "methods_and_checks": ["Plane-wave PAW DFT. rev-vdW-DF2 made the structures and vibrations, from starts that learned potentials proposed, and r²SCAN+rVV10, optB88-vdW and RPBE are single points on those structures. optB88-vdW is close kin to rev-vdW-DF2, so their agreement shows little. RPBE has no dispersion, so it binds large fragments too weakly, to the slab and to each other. A star marks what is adsorbed. Energies are electronic, with no zero-point energy unless they say so. PET-MAD ran with D3 dispersion. A covered cell keeps its whole layer, and no barrier to getting through that is counted. Against 15 barriers of small molecules on Ru, Rh, Ir and NiAl, derived from measurements (three are those of functionals that match molecular beams, one of them RPBE), the mean absolute error was 0.41 eV (46% of the mean size) in rev-vdW-DF2, 0.50 (55%) in r²SCAN+rVV10, 0.35 (39%) in optB88-vdW and 0.16 (18%) in RPBE. On average rev-vdW-DF2 put the 7 from the gas 0.56 eV (77%) too low, the 5 splittings on the surface 0.29 eV (31%) too low and the 3 recombinations 0.28 eV (22%) too high. In rev-vdW-DF2, 29 differences between them of over 0.2 eV (0.87 on average) were 58% off, and 86% had the right sign. So rev-vdW-DF2 missed our pass mark (0.2 eV and 25%, with differences under 50% off and 85% right in sign). RPBE met it. Trends between faces are barely tested. No measured case had a halogen, a precursor or a large ligand, or was on Mo or a silicide. That check is of clean faces. Among spectators only two values were checked, water's binding among O on Ru and CO's barrier to burning among O on Rh (with 0.44 of a layer, against the measured 0.5), and the mean absolute error was 0.18 eV (20% of the mean size) in rev-vdW-DF2, 0.33 (37%) in r²SCAN+rVV10, 0.18 (21%) in optB88-vdW and 0.27 (30%) in RPBE. These are too few for a pass."], "members": [{"member": "none", "note": "The saddle's mode hardly changes the reacting Ru–O distance, so it's mainly another motion, such as a turn, a slide or an approach to the slab.", "rev-vdW-DF2": -4.05, "r²SCAN+rVV10": -4.71, "optB88-vdW": -3.96, "RPBE": -1.45}, {"member": "cod*, 2 in the cell, or 1.3 a nm² (cod is 1,5-cyclooctadiene, C8H12)", "note": "On the lowest proposed path DFT found no saddle, and its start relaxed straight to the products. Its own record lists doubts.", "rev-vdW-DF2": -4.2, "r²SCAN+rVV10": -4.75, "optB88-vdW": -4.07, "RPBE": -1.15}, {"member": "CO*, 12 in the cell, or 7.5 a nm²", "note": "Its own record lists doubts.", "rev-vdW-DF2": -3.49, "r²SCAN+rVV10": -4.13, "optB88-vdW": -3.29, "RPBE": 0.71}, {"member": "NH*, 12 in the cell, or 7.5 a nm²", "note": "Its own record lists doubts. ", "rev-vdW-DF2": -3.08, "r²SCAN+rVV10": -3.77, "optB88-vdW": -2.91, "RPBE": 0.15}, {"member": "O*, 12 in the cell, or 7.5 a nm²", "note": "Its own record lists doubts.", "r²SCAN+rVV10": -3.03, "optB88-vdW": -2.46, "RPBE": 0.24}, {"member": "H*, 16 in the cell, or 10.1 a nm²", "note": "The Ru–O distance is already 2.46 Å in the minimum before this saddle, as such a bond is stretched in the reactant too. Its own record lists doubts.", "rev-vdW-DF2": -3.4, "r²SCAN+rVV10": -3.99, "optB88-vdW": -3.23, "RPBE": -0.65}]}]}